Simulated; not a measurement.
{"formula": "HoCrO4", "space_group": "I4_1/a", "property": "refractive index and optical absorption", "method": {"name": "r²SCAN+U by independent particles, moved to HSE06's gap, without excitons, local fields, phonons or spin–orbit coupling", "program": "our DFT code", "known_error": "We have no test on magnets or with 4f electrons held in the core, and in our tests on 54 other crystals with direct gaps over 1.2 eV, it missed the refractive index measured below the gap by 3% on average."}, "notes": ["HSE06 can hold up moments and open a false gap in a compound that is really a metal, as many with one d electron or a mixed valence are.", "The onsets share the error of HSE06's gap. In our tests on 44 magnetic insulators of 3d metals, HSE06 missed the measured gap, mostly an edge of absorption, by 0.7 eV on average, and was usually too wide.", "The remaining notes are on the crystal's structure and ground state.", "A real form can lie above another if it is made at high pressure or temperature. DFT can also misrank two forms, as r²SCAN puts rutile above anatase, and hcp Co above bcc.", "Ho is calculated as trivalent, with its 4f electrons held in the core, so their moment and levels are left out. Its PAW file is pslibrary's, regenerated with an added f projector that was set by agreement with VASP.", "r²SCAN+U can choose the wrong magnetic order, or give one to a crystal that really has none."], "caution": "Some of these results are doubtful; see the notes after them.", "structure": {"origin_choice": 2, "cell": {"a": 4.979, "c": 11.162}, "sites": [["Ho", "4a", 0, 0.25, 0.125], ["Cr", "4b", 0, 0.25, 0.625], ["O", "16f", 0.1444, -0.0079, 0.7028]], "relaxed_in": "r²SCAN+U (U = 1 eV on Cr)", "starting_structure": "a measured one from the Crystallography Open Database"}, "values": {"refractive_index_at_long_wavelengths": 2.22, "electronic_permittivity": 4.91, "refractive_index_at_589_nm": 2.33, "refractive_index_at_589_nm_by_polarisation": {"across c": 2.37, "along c": 2.24}, "birefringence_at_long_wavelengths": 0.11, "birefringence_at_589_nm": 0.132, "abbe_number": null, "onset_of_direct_absorption_at_1_per_μm_eV": 2.63, "onset_above_band_gap_eV": 0.46, "onset_of_direct_absorption_at_10_per_μm_eV": 2.67, "direct_absorption_at_589_nm_per_μm": 0, "efficiency_of_an_ideal_solar_cell_0.5_μm_thick_by_direct_absorption_percent": 5.8}, "ground_state": {"method": "r²SCAN+U", "program": "our DFT code", "energy_above_hull_meV_per_atom": 10, "magnetic_order_without_4f_moments": "antiferromagnetic", "kind_of_order_is_decided_in_this_method": false}, "notes_on_the_results": {"notes": ["Every transition is moved up by 1.74 eV, which makes the least direct gap 2.63 eV, as in HSE06. The band gap in HSE06 is 2.17 eV, and without phonons nothing is absorbed between the two.", "The transition across r²SCAN+U's least direct gap, at Γ, is forbidden or nearly so: its Kane energy 2|p|²/m is under 0.01 eV. No transition at that point up to 3.0 eV higher has a mean Kane energy of 1 eV. But absorption is strong just above that gap, so the transition across the least direct gap doesn't describe the edge.", "Up to 10 eV, the mean ε₂, smoothed, has peaks of 1.2 at 2.7 eV, 4.0 at 4.5 eV, 4.8 at 6.6 eV and 7.1 at 8.2 eV.", "The mean index rises by 0.1971 from 656 to 486 nm, for an Abbe number of 6.7, which doesn't count, since the crystal absorbs at or near those wavelengths.", "Sunlight (AM1.5G) offers 11.2 mA/cm² above the band gap of 2.17 eV, of which a film 500 nm thick on a mirror, with no reflection at its front, absorbs 3.4 by direct transitions. With only the radiative loss of a perfect absorber with that gap, a film's efficiency would be 5.8%. With so indirect a gap a real film also absorbs with a phonon's help, as silicon does, and could be far more efficient. That is as uncertain as the absorption near the edge.", "The shift exceeds the gap that it corrects, so the strength of the absorption near the edge is uncertain. Where that absorption is strong, the index is uncertain too, even at long wavelengths. In a magnet one shift for all transitions is crude, and those within an ion's own shell, which colour many such crystals, are missing. The 4f electrons of Ho are held in the core, so every transition from or to them is missing, and the real crystal can absorb light below these onsets.", "The remaining notes are on the crystal's structure and ground state.", "The crystal lies 10 meV per atom above another structure of this formula, a measured one (COD 1008139) in space group I4_1/amd.", "The magnetic order is undecided, since the lowest states are too close to rank with confidence.", "The gap depends on the order: in r²SCAN+U and on the same k-points, another state, with a net moment of 1.0 μB per formula unit, has a gap that is 0.29 eV narrower.", "In our tests on oxides of tetravalent or pentavalent Cr, so narrow a gap in r²SCAN with a U was typically a quarter of HSE06's. So it may be several times too narrow, though the only one that we could set against measurement was too wide."]}, "run_times": {"this_property": ["Our DFT code, HSE06 single point with band energies (12 atoms, 75 k-points, bands at 5 k-points, spin-polarised): 3.0 min on 16 vCPUs (AMD EPYC).", "Our DFT code, r²SCAN+U single point with independent-particle optics, 2 runs (12 atoms, 288 k-points, spin-polarised): 68 s (1 k-point for the optics, 36 empty bands) and 11 min (53 empty bands) on 4 vCPUs (AMD EPYC).", "Together these used 97 vCPU-minutes."]}}